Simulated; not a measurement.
{"formula": "CsScSe2", "space_group": "R-3m", "property": "refractive index and optical absorption", "method": {"name": "r²SCAN+rVV10 by independent particles, moved to HSE06's gap, without excitons, local fields, phonons or spin–orbit coupling", "program": "dft", "known_error": "In our tests on 54 crystals with direct gaps over 1.2 eV, it missed the refractive index measured below the gap by 3% on average, while Abbe numbers were about a quarter too high, and absorption near the edge was often only half the measured."}, "notes": ["The onsets share the error of HSE06's gap. In our tests on 150 semiconductors to which it gave 1 to 4 eV, HSE06 missed the measured gap by 0.3 eV on average, and was up to about 1 eV too narrow in ionic ones.", "The remaining notes are on the crystal's structure and ground state.", "The gap in r²SCAN+rVV10 is typically 20 to 30% too narrow, by our tests."], "caution": "Some of these results are doubtful; see the notes after them.", "values": {"refractive_index_at_long_wavelengths": 2.43, "electronic_permittivity": 5.91, "refractive_index_at_589_nm": 2.65, "refractive_index_at_589_nm_by_polarisation": {"across c": 2.71, "along c": 2.52}, "birefringence_at_long_wavelengths": 0.113, "birefringence_at_589_nm": 0.189, "abbe_number": null, "onset_of_direct_absorption_at_1_per_μm_eV": 2.94, "onset_above_band_gap_eV": 0.78, "onset_of_direct_absorption_at_10_per_μm_eV": 3.03, "direct_absorption_at_589_nm_per_μm": 0, "efficiency_of_an_ideal_solar_cell_0.5_μm_thick_by_direct_absorption_percent": 3.7}, "structure": {"cell": {"a": 4.014, "c": 24.692}, "sites": [["Cs", "3a", 0, 0, 0], ["Sc", "3b", 0, 0, 0.5], ["Se", "6c", 0, 0, 0.226]], "relaxed_in": "r²SCAN+rVV10", "starting_structure": "a calculated one, made by putting other elements into a structure from the Materials Project or the Crystallography Open Database and relaxing it with the learned potential PET-OMat"}, "ground_state": {"method": "r²SCAN+rVV10", "program": "dft", "energy_above_hull_meV_per_atom": 0, "magnetic_order": "none"}, "notes_on_the_results": {"notes": ["Every transition is moved up by 0.55 eV, which makes the least direct gap 2.93 eV, as in HSE06. The band gap in HSE06 is 2.16 eV, and without phonons nothing is absorbed between the two.", "The transition across r²SCAN+rVV10's least direct gap, at Γ, is allowed: its Kane energy 2|p|²/m is 2.07 eV, as a mean over polarisations (3.1 across c and 0.04 along c). Several states lie at each end, and the Kane energy is summed over those at one end.", "The polarisations' onsets lie close together: their spread, from where one reaches 1 per μm to where all do, is 0.06 eV.", "Up to 10 eV, the mean ε₂, smoothed by 0.1 eV, has peaks of 7.4 at 3.4 eV, 8.5 at 5.1 eV, 6.8 at 6.0 eV and 5.6 at 7.5 eV.", "The mean index rises by 0.2382 from 656 to 486 nm, for an Abbe number of 6.9, which doesn't count, since with phonons the crystal would absorb some of that light across its indirect gap.", "Sunlight (AM1.5G) offers 11.4 mA/cm² above the band gap of 2.16 eV, of which a film 500 nm thick on a mirror, with no reflection at its front, absorbs 2.2 by direct transitions. With only the radiative loss of a perfect absorber with that gap, a film's efficiency would be 3.7%. With so indirect a gap a real film also absorbs with a phonon's help, as silicon does, and could be far more efficient.", "Spin–orbit coupling, which is left out, narrows the least direct gap by 0.16 eV, and may move the onsets by as much."]}, "run_times": {"this_property": ["HSE06 single point with band energies (4 atoms, 100 k-points, bands at 3 k-points): 10 s on 16 vCPUs (AMD EPYC).", "r²SCAN+rVV10 single point with independent-particle optics (4 atoms, 196 k-points, 53 bands, k·p interpolation between the k-points): 17 s on 4 vCPUs (Intel Xeon).", "r²SCAN+rVV10 single point with independent-particle optics (4 atoms, 196 k-points, 1 k-point for the optics, 14 empty bands): 10 s on 4 vCPUs (Intel Xeon).", "Together these used 4.5 vCPU-minutes."]}}